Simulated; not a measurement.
{"material": "amorphous Zr₂Al₂O₇", "defect": "H in place of O", "method": "These results are calculated by density functional theory, in the hybrid HSE06 unless a key names another functional. The film is modelled by 6 periodic cells, with no surface, which were chosen from 8 for a low energy and a wide gap. First the learned potential PET-MAD-S 1.6 quenched them from the melt at about 60 K/ps, with springs to keep hot anions from pairing. r²SCAN then aged each by keeping whichever of over 100 local disturbances lowered it, and r²SCAN+rVV10 relaxed it to zero stress. Plain r²SCAN then relaxed its atoms once more. Each site is a random O atom of a cell. The film only relaxes about the defect, and isn't melted or annealed with it, so an impurity that was there during growth may be bonded otherwise. Our plane-wave PAW DFT code relaxed each charge at fixed volume and spin, first in r²SCAN (500 eV) from distorted starts and from the neighbouring charges' structures, and then in HSE06 (450 eV) from the best of those, at Γ. Spin–orbit coupling and zero-point motion are left out. Charged cells have Kumagai and Oba's correction, and vertical levels that of Gake et al., both in our own code, with the film's dielectric constants from perturbation theory in r²SCAN, at Γ in one to three of its cells.", "known_error": "In our tests, mostly on vacancies, H and main-group guests in oxides and nitrides, a site's thermodynamic level in HSE06 moved by 0.05 eV in VASP at the same structures (root mean square), by 0.2 in a cell four times as large, and by 0.2 with 60% more starts, which moved a mean of six sites by 0.1. Most hardly moved, and a few by 1 eV or more. Those starts moved HSE06's vertical levels by 0.4 eV, and formation energies in both HSE06 and r²SCAN by 0.2, apart from two sites in Si₃N₄. Where we compared them, HSE06's gaps of such cells lay from about 1.5 eV under measured ones (SiO₂ and AlN) to about 1 over (Nb₂O₅), so whether a level near an edge is in a real film's gap isn't settled.", "check_against_measurements": "In HSE06, eleven vertical levels in amorphous oxides were 0.9 eV from measured absorption, photoemission and detrapping energies (root mean square), which misses our bar of 0.6, though an absorption also has the attraction that these leave out. The error in a change was 1.2 eV, against 2.1 for predicting none. HSE06's thermodynamic levels in two silicate glasses failed against redox potentials in melts: under 80% of pairs were in order, and changes were worse than predicting none. A melt compensates each charge and these cells don't, and the errors follow the defect's charge, by about 1 eV for each unit.", "definitions": "A level is the Fermi level at which two relaxed charges are equal in energy, whatever barrier lies between them. A vertical level keeps the atoms of its first charge, and has no attraction between electron and hole. Each method's edges are its own highest filled and lowest empty levels of the same cell with nothing added. They can be tail states, and they and the film's own traps can lie on the miscoordinated atoms that a fast quench leaves. U is the level at which a charge gains an electron less that at which it loses one. It is given only at sites where every carrier is on or beside the defect, so its mean needn't be the difference of the mean levels. A carrier counts as spread if under about half of it lies in a sphere of 15 atoms' volume. So small a cell can't hold a shallow, hydrogen-like state. A state with no unpaired electron is spin-restricted. Each method has its own state of each charge, which is the lowest that it found, except that one with a spread carrier has to be 0.7 eV lower to count, and one with a carrier trapped elsewhere 0.5 eV. Charges that weren't tried can be lower, as the film itself can trap further carriers. A bond is any contact within 0.45 Å of the covalent radii's sum that no third atom bridges at over 80°. Formation energies have the Fermi level at the method's own valence edge, and exchange atoms with H₂ molecules and O₂ molecules. They leave out what the glass itself gained, where undoing the defect shows a gain. An atom's spin or share is that in its Voronoi cell.", "charges_tried": ["+1", "0", "−1"], "site": "1 of 6", "place_angstrom": [8.65, 0.41, 0.11], "bonds_of_the_O_that_was_there_in_r2scan": "Al at 1.82, Zr at 2.03, Zr at 2.13 Å", "the_host_cells_atoms_by_number_of_bonds_in_r2scan": {"Al": {"4": 6, "5": 12, "6": 2}, "O": {"3": 49, "4": 20, "5": 1}, "Zr": {"5": 1, "6": 5, "7": 11, "8": 3}}, "structure_before_relaxing_made_from_the_r2scan_host": {"lattice_angstrom": [[10.687, 0.014, -0.02], [0.013, 10.925, -0.003], [-0.019, -0.003, 10.468]], "positions_angstrom": {"Al1": [6.76, 8.61, 7.38], "Al2": [6.93, 5.65, 7.02], "Al3": [1.57, 10.05, 5.78], "Al4": [-0.47, 3.11, 3.59], "Al5": [4.49, 10.68, 9.73], "Al6": [6.2, 10.56, 2.06], "Al7": [4.22, 9.47, 6.69], "Al8": [9.28, 9.75, 7.52], "Al9": [1.66, 5.19, 5.63], "Al10": [7.29, 9.53, 4.71], "Al11": [7.59, 9.87, 10.31], "Al12": [4.49, 6.7, 8.56], "Al13": [7.41, 6.09, 4.16], "Al14": [9.52, 4.32, 1.08], "Al15": [3.92, 2.64, 0.07], "Al16": [1.07, 5.98, 2.55], "Al17": [9.47, 0.79, 5.26], "Al18": [6.32, 3.26, 4.87], "Al19": [4.49, 6.58, 5.16], "Al20": [0.92, 8.93, 2.6], "O21": [3.4, 10.61, 5.44], "O22": [5.0, 8.1, 7.64], "O23": [8.96, 2.8, 2.08], "O24": [4.42, 8.3, 1.84], "O25": [9.03, 2.48, 4.87], "O26": [7.28, 6.44, 2.33], "O27": [1.85, 5.67, 0.85], "O28": [8.64, 0.37, 6.73], "O29": [8.76, 5.89, 5.44], "O30": [1.59, 9.46, 4.12], "O31": [7.3, 7.07, 8.02], "O32": [1.84, 4.18, 7.26], "O33": [-0.1, 4.56, 2.58], "O34": [3.35, 9.39, 9.82], "O35": [4.6, 3.74, 5.22], "O36": [5.9, 10.43, 0.28], "O37": [7.5, 9.87, 8.48], "O38": [0.56, 0.66, 5.73], "O39": [7.86, 1.96, 8.69], "O40": [0.34, 3.85, 5.24], "O41": [8.67, 10.65, 4.12], "O42": [4.57, 6.05, 3.49], "O43": [3.37, 0.95, -0.08], "O44": [6.15, 1.55, 5.48], "O45": [7.76, 4.23, 10.83], "O46": [3.23, 2.04, 6.56], "O47": [9.56, 6.17, 0.76], "O48": [4.72, 6.81, 10.28], "O49": [3.39, 5.73, 6.22], "O50": [5.83, 9.82, 3.61], "O51": [10.38, 10.58, 8.75], "O52": [10.85, 1.46, 3.15], "O53": [6.22, 6.38, 5.51], "O54": [2.86, 2.98, 1.46], "O55": [1.32, 1.43, 8.67], "O56": [3.83, 11.28, 2.9], "O57": [-0.14, 3.57, 10.28], "O58": [8.04, 7.96, 3.96], "O59": [2.02, 7.59, 2.29], "O60": [5.28, 2.63, 3.27], "O61": [5.44, 5.22, 8.05], "O62": [10.5, 7.3, 3.24], "O63": [6.11, 9.84, 6.15], "O64": [4.06, 8.25, 5.14], "O65": [10.73, 9.19, 6.3], "O66": [0.7, 6.62, 6.08], "O67": [2.1, 5.26, 3.86], "O68": [5.67, 2.58, 10.62], "O69": [5.45, 2.52, 7.94], "O70": [8.13, 8.13, -0.07], "O71": [1.08, 8.46, 9.91], "O72": [8.28, 4.87, 8.16], "O73": [7.13, 3.94, 6.31], "O74": [0.46, 0.96, 0.63], "O75": [10.11, 9.51, 1.95], "O76": [4.85, 10.79, 8.02], "O77": [7.09, 1.13, 2.26], "O78": [2.7, 6.63, 8.82], "O79": [5.02, 4.55, 1.55], "O80": [10.09, 2.78, 7.62], "O81": [0.17, 5.92, 8.7], "O82": [8.25, 8.75, 6.21], "O83": [7.69, 9.65, 1.75], "O84": [3.33, 3.76, 9.31], "O85": [1.99, 10.05, 1.59], "O86": [2.6, 2.41, 3.89], "O87": [2.4, 9.23, 7.21], "O88": [7.17, 4.32, 3.7], "O89": [9.74, 8.08, 8.17], "Zr90": [3.94, 3.85, 7.23], "Zr91": [2.01, 1.23, 2.18], "Zr92": [6.78, 3.53, 9.09], "Zr93": [1.47, 4.69, 9.6], "Zr94": [6.59, 0.8, 7.35], "Zr95": [9.14, 0.49, 2.08], "Zr96": [9.2, 3.98, 6.33], "Zr97": [3.71, 4.08, 3.12], "Zr98": [3.67, 9.29, 3.45], "Zr99": [9.92, 1.6, 9.38], "Zr100": [9.8, 7.68, 5.22], "Zr101": [2.82, 7.72, 0.36], "Zr102": [8.96, 6.59, 9.25], "Zr103": [1.26, 2.2, 6.86], "Zr104": [5.43, 6.49, 1.69], "Zr105": [4.16, 1.43, 4.74], "Zr106": [1.51, 10.52, 9.91], "Zr107": [8.81, 7.86, 1.89], "Zr108": [6.8, 3.1, 1.9], "Zr109": [1.06, 7.73, 7.9], "H110": [8.65, 0.41, 0.11]}}, "gap_in_hse06_ev": 5.54, "gap_in_r2scan_ev": 4.32, "levels": [{"charges": "+1/0", "above_valence_edge_in_hse06_ev": 4.56, "below_conduction_edge_in_hse06_ev": 0.98, "above_valence_edge_in_r2scan_ev": 3.68, "notes_on_hse06": ["Here the spin changes on the atoms beside the H, and hardly on the H itself."]}, {"charges": "0/−1", "above_valence_edge_in_hse06_ev": 5.08, "below_conduction_edge_in_hse06_ev": 0.46, "above_valence_edge_in_r2scan_ev": 4.17, "notes_on_hse06": ["Here the spin changes on the atoms beside the H, and hardly on the H itself."]}], "vertical_levels": [{"from_charge": "0", "to_charge": "+1", "above_valence_edge_in_hse06_ev": 3.47, "below_conduction_edge_in_hse06_ev": 2.07}, {"from_charge": "−1", "to_charge": "0", "above_valence_edge_in_hse06_ev": 3.94, "below_conduction_edge_in_hse06_ev": 1.6}], "u_by_charge_in_hse06_ev": {"0": 0.52}, "states_in_hse06": [{"charge": "+1", "unpaired_electrons": 0, "lowest_of_the_charges_tried_at_fermi_levels": "below 4.56 eV", "formation_energy_in_hse06_ev": 0.93, "formation_energy_in_r2scan_ev": 1.92, "correction_included_in_hse06_ev": 0.04, "bonds_of_the_added_H": "Zr at 1.93, Zr at 1.99 Å", "unpaired_electrons_tried_in_either_method": [0], "starts": {"HSE06": 2, "r²SCAN": 8}, "largest_force_ev_per_angstrom": 0.013, "relaxed_positions_of_atoms_that_moved_over_0.15_angstrom": {"Al6": [6.33, 10.59, 1.98], "Al11": [7.2, 9.42, 10.23], "O50": [5.92, 9.83, 3.49], "O51": [10.15, 10.61, 8.95], "O58": [8.13, 8.09, 3.89], "O70": [7.61, 7.73, 0.07], "O77": [7.19, 1.15, 2.14], "O83": [7.84, 9.76, 1.41], "O89": [9.66, 8.1, 8.35], "Zr95": [9.27, 0.57, 2.06], "Zr106": [1.39, 10.49, 10.0], "H110": [8.69, 0.97, 0.26]}}, {"charge": "0", "unpaired_electrons": 1, "carriers": "on or beside the defect", "lowest_of_the_charges_tried_at_fermi_levels": "above 4.56 eV and below 5.08 eV", "formation_energy_in_hse06_ev": 5.49, "formation_energy_in_r2scan_ev": 5.6, "bonds_of_the_added_H": "Al at 1.78, Zr at 2.06, Zr at 2.21 Å", "atoms_with_most_spin": [{"atom": "Zr99", "spin": 0.33, "from_the_added_atom_angstrom": 2.2, "bonds": "O at 2.10, O at 2.12, O at 2.16, O at 2.17, H at 2.21, O at 2.24, O at 2.30 Å"}, {"atom": "Zr95", "spin": 0.27, "from_the_added_atom_angstrom": 2.1, "bonds": "H at 2.06, O at 2.14, O at 2.16, O at 2.22, O at 2.27, O at 2.34, O at 2.38, O at 2.40 Å"}, {"atom": "H110", "spin": 0.11}], "unpaired_electrons_tried_in_either_method": [1], "starts": {"HSE06": 1, "r²SCAN": 15}, "largest_force_ev_per_angstrom": 0.028, "relaxed_positions_of_atoms_that_moved_over_0.15_angstrom": {"Al11": [7.52, 9.72, 10.28], "O23": [8.95, 2.93, 2.19], "O77": [7.17, 1.15, 2.05], "Zr95": [9.22, 0.55, 1.95], "H110": [8.64, 0.18, 0.02]}}, {"charge": "−1", "unpaired_electrons": 0, "carriers": "on or beside the defect", "lowest_of_the_charges_tried_at_fermi_levels": "above 5.08 eV", "formation_energy_in_hse06_ev": 10.58, "formation_energy_in_r2scan_ev": 9.76, "correction_included_in_hse06_ev": 0.13, "bonds_of_the_added_H": "Al at 1.78, Zr at 2.07, Zr at 2.21 Å", "other_minima": [{"uncorrected_energy_over_this_in_hse06_ev": -0.37, "unpaired_electrons": 0, "carriers": "some trapped elsewhere in the film"}, {"uncorrected_energy_over_this_in_hse06_ev": -0.14, "unpaired_electrons": 2, "carriers": "some trapped elsewhere in the film"}], "unpaired_electrons_tried_in_either_method": [0, 2], "starts": {"HSE06": 3, "r²SCAN": 17}, "largest_force_ev_per_angstrom": 0.035, "relaxed_positions_of_atoms_that_moved_over_0.15_angstrom": {"Al11": [7.5, 9.72, 10.27], "O23": [8.96, 2.94, 2.23], "O39": [7.86, 1.69, 8.6], "O45": [7.71, 4.46, 10.92], "O70": [8.01, 8.01, -0.05], "O74": [0.27, 0.93, 0.62], "Zr92": [6.99, 3.32, 9.26], "Zr95": [9.18, 0.6, 1.93], "H110": [8.6, 0.18, -0.01]}}]}